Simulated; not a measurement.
{"formula": "Rb3CoCl5", "space_group": "I4/mcm", "property": "effective masses", "method": {"name": "r²SCAN+U+rVV10 without spin–orbit coupling or phonons, as the bare bands' conductivity masses, averaged over each edge's carriers at 300 K", "program": "The DFT code and BoltzTraP2 26.3.1"}, "notes": ["A carrier's mass is the harmonic mean over directions.", "The distance to the next band is the least at one k-point, among the states within 0.1 eV of the edge.", "The moments are held in their order, which a real crystal may have lost at 300 K. Another order, even of nearly the same energy, can halve or double a heavy mass.", "Values are capped at 50 mₑ. A heavier mass is only rough, and the interpolation's noise can make it far too light.", "These masses can depend strongly on the U, and with the same U two codes differed by a quarter in one of our tests. Real carriers in such a crystal may hop as small polarons, which are left out.", "Coordinates of k are in the reciprocal axes of the conventional cell.", "The remaining notes are on the crystal's structure and ground state.", "In our tests on five chlorides and bromides, the gap in r²SCAN with a U was up to 1.5 eV too narrow.", "r²SCAN+U+rVV10 can choose the wrong magnetic order, or give one to a crystal that really has none."], "caution": "Some of these results are doubtful; see the notes after them.", "values": {"electron_mass_mₑ": "over 50", "electron_masses_by_direction_mₑ": {"in the ab plane": "over 50", "along c": "over 50"}, "electron_density_of_states_mass_mₑ": 23, "effective_density_of_conduction_states_at_300_K_per_cm3": 2.7e+21, "conduction_bottom_at": "zone-boundary point k = (0, 0, 1)", "distance_to_the_next_conduction_band_of_its_spin_eV": 0.03, "hole_mass_mₑ": 7.3, "hole_masses_by_direction_mₑ": {"in the ab plane": 5.6, "along c": 18}, "hole_density_of_states_mass_mₑ": 10, "effective_density_of_valence_states_at_300_K_per_cm3": 8e+20, "valence_top_at": "zone-boundary point k = (0.5, 0.5, 0)", "distance_to_the_next_valence_band_of_its_spin_eV": 0.02}, "structure": {"cell": {"a": 8.633, "c": 14.162}, "sites": [["Rb", "4a", 0, 0, 0.25], ["Rb", "8h", 0.1586, 0.6586, 0], ["Co", "4b", 0, 0.5, 0.25], ["Cl", "4c", 0, 0, 0], ["Cl", "16l", 0.1472, 0.6472, 0.3472]], "relaxed_in": "r²SCAN+U+rVV10 (U = 2.3 eV on Co)", "starting_structure": "a calculated one from the Materials Project"}, "ground_state": {"method": "r²SCAN+U+rVV10", "program": "dft", "energy_above_hull_meV_per_atom": 0, "magnetic_order": "antiferromagnetic", "kind_of_order_is_decided_in_this_method": false}, "notes_on_the_results": {"notes": ["Electrons, whose edge lies at the zone-boundary point k = (0, 0, 1): 300 mₑ in the ab plane and 160 along c, with a harmonic mean of 230. Their density-of-states mass, with all bands and valleys, is 22.8 mₑ. At the edge's own wavevector, the next band of its spin lies 0.09 eV higher. Among the states within 0.1 eV of the edge, that vertical distance falls to about 0.03 eV.", "The remaining notes are on the crystal's structure and ground state.", "The magnetic order is undecided, since the lowest states are too close to rank with confidence.", "The gap depends on the order: in r²SCAN+U+rVV10 and on the same k-points, another state, with a net moment of 3.0 μB per formula unit, has a gap that is 0.11 eV narrower."], "on_the_method": {"known_error": "We have no test on magnets or on bands as narrow as its electrons' and holes', whose masses depend strongly on the functional and the U, and whose real carriers often hop as small polarons."}}, "run_times": {"this_property": ["r²SCAN+U+rVV10 single point with band energies, 4 runs (18 atoms, 75 k-points, spin-polarised): from 22 s (bands at 18 k-points) to 3.7 min (bands at 320 k-points) on 16 vCPUs, summing to 9.2 min.", "BoltzTraP2, band interpolation and Boltzmann transport (18 atoms, 22 bands, 99 irreducible k-points): 5 s on 4 vCPUs (AMD EPYC).", "Together these used 2.5 vCPU-hours."]}}